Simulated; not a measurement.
{"formula": "BaCaFeN2", "space_group": "C2/m", "property": "band gap", "method": {"name": "HSE06, without phonons or spin–orbit coupling", "program": "dft", "known_error": "In our tests on 44 magnetic insulators of 3d metals, HSE06 missed the measured gap, mostly an edge of absorption, by 0.7 eV on average, and was usually too wide."}, "notes": ["Whether the gap is direct is judged in the zone of the magnetic cell, which is twice as large as the crystal's primitive cell and folds its bands.", "HSE06 can open a false gap in a magnetic chalcogenide, pnictide or intermetallic compound of V, Cr, Fe, Co or Ni that is really a metal, or make a real gap far too wide: in one of our tests three times the measured one.", "The remaining notes are on the crystal's structure and ground state.", "r²SCAN can choose the wrong magnetic order, or give one to a crystal that really has none.", "r²SCAN puts the magnetic metals Cr, Fe and Co too low in energy beside many of their compounds, so this crystal's energy above the hull may be too high."], "values": {"band_gap_eV": 1.7, "gap_type": "indirect", "least_direct_gap_eV": 1.73}, "structure": {"cell": {"a": 12.514, "b": 4.984, "c": 8.276, "beta": 130.36}, "sites": [["Ba", "4i", 0.0765, 0, 0.3562], ["Ca", "4i", 0.3089, 0, 0.1631], ["Fe", "4i", 0.3745, 0, 0.8845], ["N", "4i", 0.1919, 0, 0.784], ["N", "4i", 0.4917, 0, 0.8177]], "relaxed_in": "r²SCAN", "starting_structure": "a calculated one, made by putting other elements into a structure from the Materials Project or the Crystallography Open Database and relaxing it with the learned potential PET-OMat"}, "ground_state": {"method": "r²SCAN", "program": "dft", "energy_above_hull_meV_per_atom": 35, "band_gap_eV": 0.98, "magnetic_order": "antiferromagnetic"}, "run_times": {"this_property": ["HSE06 single point with band energies (20 atoms, 30 k-points, bands at 9 k-points, spin-polarised): 1.7 min on 16 vCPUs (AMD EPYC)."]}}